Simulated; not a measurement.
{"property": "capture of carriers at a defect's level", "host": "silicon", "formula": "Si", "space_group": "Fd-3m", "defect": "Sn on a site of Si next to an interstitial H", "symbol": "Sn_Si–H_i", "level": "(0/-1)", "series": ["Capture at the levels of Sn_Si–H_i in silicon", "Capture at the (0/-1) level of Sn_Si in silicon, alone and with a neighbouring defect", "Capture at the (0/-1) level of H_i in silicon, alone and with a neighbouring defect"], "method": "Every value is calculated by DFT, and not measured, in our plane-wave PAW DFT code. Each is under its method's name: the screened hybrid HSE06; DD-r²SCAN, which is r²SCAN with a share of 1/ε∞ = 0.089 of unscreened exact exchange; the middle-range hybrid HISS; or plain r²SCAN, whose gap is too narrow. The cell has 216 sites, on r²SCAN's lattice, with a shifted 2×2×2 k-mesh and smooth cutoffs centred on 480 eV (HSE06 and HISS) and 510 eV (DD-r²SCAN and r²SCAN). Each charge's start came from a search of many sites, shapes and spins in r²SCAN and HSE06, on an earlier build. HSE06 relaxed those starts. To find two states that a downhill path joins, one charge's structure is then given the other charge and relaxed. Each method relaxed both states at those spins, and followed each along the line through the minima, with closed shells kept unpolarised. Lower electronic states were searched for at both minima's structures, and not at the other points. The points take a looser SCF tolerance than the default, which moved a test's energy by under 0.2 meV. Where the carrier leaves its orbital on the defect, the difference of the two curves is extended as a straight line. Levels have Kumagai and Oba's correction (Phys. Rev. B 89, 195205), and count from that method's own band edges. Cross-sections follow Alkauskas, Yan and Van de Walle (Phys. Rev. B 90, 075202), on each method's anharmonic curves. All take HSE06's electron–phonon coupling with the bands within 26 meV of the edge, uncorrected for the cell's charge, and a point charge's Sommerfeld factor at HSE06's harmonic mean mass. That analysis is by our own code. There is no spin–orbit coupling, dispersion term, vibrational entropy or narrowing of the gap by vibrations.", "lab_check": {"result": "This kind missed most of the marks that were set before it was compared with measurements. Only its levels passed. The figures are HSE06's, mostly for Si, Ge and GaN, and no gate oxide or silicon nitride was checked.", "levels": "Passed in HSE06 and DD-r²SCAN, and missed in the other two. 55 of 57 were found, and missed by 0.13 eV on average (10% of the gap), and by up to 0.67. DD-r²SCAN's missed by 0.13, HISS's by 0.18 and r²SCAN's by 0.28. Differences within a host missed by 0.14 eV, which is 90% of their mean size, though those over 0.2 eV had the right sign in 93% of pairs. The only three in oxides (Ga₂O₃ and ZnO) were all about 0.4 eV too shallow (34 to 71% of their depth). HSE06's gaps of GaN and AlN are 8% too narrow, and the other hybrids' 5 to 16% too wide. Oxides' gaps may be further off.", "relaxation_energies": "Missed. 20 were too large by 0.17 eV on average (53% of the measured mean), as an offset and not a factor, and the other hybrids' were larger still. In GaN about 0.07 eV of that comes from how the measured ones are defined. Changes within a host were good to 28%, and those over 0.1 eV had the right sign in 96% of pairs. Ten phonon energies were 37% too low, largely as they leave out the ions beyond the cell.", "light": "Missed. All 16 energies were too low, by 0.45 eV on average (17%; DD-r²SCAN's missed by 12% and HISS's by 11%) and by up to 1.3 in ZnO, though changes over 0.2 eV within a host all had the right sign. Ten widths in GaN were within 11% on average, but their order was unreliable.", "cross_sections": "Missed badly. 30 of 44 got a value. The 16 that release under three times their relaxation energy were off by a median factor of 10, and by up to 10⁵. The other 14 were off by a median factor of about 6,000, and by up to 10¹⁰ or more, nearly all too low, as were all 7 at attractive centres.", "barriers": "Missed. The cross-sections' own had a value for only 11, which missed by 0.02 eV on average, or as much as their size. Of the 16 classical barriers on the curves, 8 were under 0.1 eV, and the rest were 0.12 to 2.3 eV. So a high barrier or a small cross-section here doesn't show that the real capture is slow."}, "known_error": "A random sample, of 69 levels of 25 defects, was repeated in HSE06 in a cell about twice as large, at one k-point. In gaps over 2 eV the levels moved by 0.3% of the gap on average, the relaxation energies by 1.5% of their mean and the barriers by 5% of theirs. In narrower gaps those were 1.3%, 7% and 27%, the last mostly in a few cases. Cross-sections typically moved under twofold, but at worst by over 10⁵ (in Ge). By the later, fuller set of those repeats, about one in nine distances between the minima, and one in seven Huang–Rhys factors, moved by 10% or more. Searching 26 crossings in all coordinates changed their barriers by about 20% of their mean, and lowered 5 by over 0.1 eV. In a small cell, VASP's HSE06 repeated 172 sums of the two relaxation energies to 0.3% of their mean in the wider gaps, and to 0.5% in the narrower. In one more it ended in another electronic state, and was 55% higher. A barrier that rests on an extended curve is rough. Searching 61 defects again, with three times the random moves, found a lower state at 7 of their 183 stable charges (4%).", "definitions": "Q is the mass-weighted distance along the straight line from the higher charge's minimum (x = 0) to the lower's (x = 1). A charge's relaxation energy is its energy at the other's structure above its own minimum. Its phonon energy is from the cell's curvature along Q about that minimum, and its Huang–Rhys factor counts the phonons in its relaxation. A barrier on the curves is the least classical energy at which the two states meet, with the carrier at its band's edge. Tunnelling or a crossing off the line can make a real activation energy far lower, and a repulsive centre's field adds to it. Marcus's is (released − λ)²/4λ, for the mean relaxation energy λ, where the two are within twofold. A capture is inverted if it releases more than the final charge's relaxation energy. Light's energies are vertical ones, between the level and that band's edge. They're given where they lie in the gap and both charges keep the carrier on the defect, and don't show that it glows. A width is at half height, for a Gaussian. It takes one vibration along the line for all those in the cell, and so is narrower than they would give wherever soft and stiff ones both take part. A cross-section is for direct capture by many phonons alone, into one final structure, and is the coefficient over √(3kT/m), with the density-of-states mass. It leaves out capture through excited or hydrogen-like states, other vibrations, Auger capture and light, so a real one can be far larger. The carrier is taken to be in its band, though many oxides trap holes by themselves. A host's atom between the sites, with an empty site beside it, has sometimes just swung aside by about 1 Å, with its bonds whole. A small v is a vacancy.", "notes_with_values_in_HSE06_unless_they_name_another_method": ["Some of these results are doubtful; see the notes after them."], "band_gap_eV": {"HSE06": 1.14, "DD-r²SCAN": 1.15, "HISS": 1.42, "r²SCAN": 0.77}, "level_above_valence_band_eV": {"HSE06": 0.58, "DD-r²SCAN": 0.58, "HISS": 0.78, "r²SCAN": 0.38}, "distance_between_the_minima_u½Å": {"HSE06": 1.63, "DD-r²SCAN": 1.58, "HISS": 1.72, "r²SCAN": 1.43}, "longest_move_of_an_atom_Å": {"HSE06": 0.12, "DD-r²SCAN": 0.12, "HISS": 0.13, "r²SCAN": 0.1}, "states": [{"charge": 0, "net_spin_μB": 1, "structure_in_HSE06": "One H lies between the sites, with 1 Si at 1.57 Å. One Sn lies on a 4-fold site of Si, with 4 Si at 2.55 to 2.82 Å. Those two atoms are 4.39 Å apart.", "relaxation_energy_eV": {"HSE06": 0.1, "DD-r²SCAN": 0.1, "HISS": 0.12, "r²SCAN": 0.08}, "phonon_energy_meV": {"HSE06": 18, "DD-r²SCAN": 18, "HISS": 19, "r²SCAN": 19}, "Huang_Rhys_factor": {"HSE06": 5.7, "DD-r²SCAN": 5.4, "HISS": 6.5, "r²SCAN": 4.5}}, {"charge": -1, "net_spin_μB": 0, "structure_in_HSE06": "One H lies between the sites, with 1 Si at 1.64 Å. One Sn lies on a 4-fold site of Si, with 4 Si at 2.56 to 2.70 Å. Those two atoms are 4.34 Å apart.", "relaxation_energy_eV": {"HSE06": 0.12, "DD-r²SCAN": 0.11, "HISS": 0.14, "r²SCAN": 0.09}, "phonon_energy_meV": {"HSE06": 19, "DD-r²SCAN": 19, "HISS": 20, "r²SCAN": 19}, "Huang_Rhys_factor": {"HSE06": 6.0, "DD-r²SCAN": 5.6, "HISS": 6.8, "r²SCAN": 4.6}}], "electron_capture": {"reaction": "Sn_Si–H_i(0) + e⁻ → Sn_Si–H_i(-1)", "centre": "neutral", "energy_released_eV": {"HSE06": 0.56, "DD-r²SCAN": 0.56, "HISS": 0.64, "r²SCAN": 0.4}, "barrier_rests_on_an_extended_curve_in": "HSE06, HISS and r²SCAN", "barrier_on_the_curves_eV": {"HSE06": 0.43, "DD-r²SCAN": 0.61, "HISS": 0.45, "r²SCAN": 0.28}, "Marcus's_barrier_eV": {"HSE06": 0.45, "DD-r²SCAN": 0.52, "HISS": 0.5, "r²SCAN": 0.28}, "emitted_light_eV": {"HSE06": 0.44, "DD-r²SCAN": 0.46, "HISS": 0.5, "r²SCAN": 0.31}, "its_width_at_0_K_eV": {"HSE06": 0.11, "DD-r²SCAN": 0.11, "HISS": 0.13, "r²SCAN": 0.1}, "absorbed_light_that_frees_the_carrier_eV": {"HSE06": 0.66, "DD-r²SCAN": 0.66, "HISS": 0.76, "r²SCAN": 0.48}, "doubts_on_the_cross_section": "In HSE06 the capture releases over three times its relaxation energy, where one vibration gives far too little, and other routes usually take over.", "direct_multiphonon_cross_section_at_300_K_cm²": {"HSE06": 6.3e-20, "DD-r²SCAN": 3.7e-21, "HISS": 3e-20, "r²SCAN": 4.7e-18}, "its_range_among_the_hybrids_in_decades": 1.2, "in_HSE06": {"coupling_eV_per_u½Å": 0.012, "coupling_taken_at": "Sn_Si–H_i(-1)", "Sommerfeld_factor_at_300_K": 1.0, "coefficient_at_300_K_cm³_per_s": 1.3e-12, "cross_section_cm²": {"150 K": 3.9e-22, "450 K": 1.2e-18}, "its_activation_energy_near_300_K_eV": 0.2}}, "hole_capture": {"reaction": "Sn_Si–H_i(-1) + h⁺ → Sn_Si–H_i(0)", "centre": "attractive", "energy_released_eV": {"HSE06": 0.58, "DD-r²SCAN": 0.58, "HISS": 0.78, "r²SCAN": 0.38}, "barrier_rests_on_an_extended_curve_in": "HSE06, DD-r²SCAN and r²SCAN", "barrier_on_the_curves_eV": {"HSE06": 1.37, "DD-r²SCAN": 1.37, "HISS": "not found, as too few points count", "r²SCAN": 0.43}, "Marcus's_barrier_eV": {"HSE06": 0.5, "DD-r²SCAN": 0.57, "HISS": 0.82, "r²SCAN": 0.24}, "emitted_light_eV": {"HSE06": 0.48, "DD-r²SCAN": 0.49, "HISS": 0.66, "r²SCAN": 0.29}, "its_width_at_0_K_eV": {"HSE06": 0.1, "DD-r²SCAN": 0.1, "HISS": 0.11, "r²SCAN": 0.09}, "absorbed_light_that_frees_the_carrier_eV": {"HSE06": 0.7, "DD-r²SCAN": 0.69, "HISS": 0.92, "r²SCAN": 0.47}, "doubts_on_the_cross_section": "In HSE06 the capture releases over three times its relaxation energy, where one vibration gives far too little, and other routes usually take over. An attractive centre often captures much faster through its hydrogen-like states.", "direct_multiphonon_cross_section_at_300_K_cm²": {"HSE06": 3.3e-23, "DD-r²SCAN": 1.2e-23, "r²SCAN": 8.2e-18}, "its_range_among_the_hybrids_in_decades": 0.4, "in_HSE06": {"coupling_eV_per_u½Å": 0.015, "coupling_taken_at": "Sn_Si–H_i(0)", "Sommerfeld_factor_at_300_K": 6.9, "coefficient_at_300_K_cm³_per_s": 5.1e-16, "cross_section_cm²": {"150 K": "under 1e-24", "450 K": 1.2e-21}, "its_activation_energy_near_300_K_eV": 0.22}}, "agreement_between_methods": {"the_level_lies": {"in the gap's upper half": "HSE06, DD-r²SCAN and HISS", "in the gap's lower half": "r²SCAN"}, "the_lower_barrier_on_the_curves_is": {"the electron's": "HSE06, DD-r²SCAN and r²SCAN"}, "the_electron's_capture_is": {"inverted": "HSE06, DD-r²SCAN, HISS and r²SCAN"}, "the_hole's_capture_is": {"inverted": "HSE06, DD-r²SCAN, HISS and r²SCAN"}, "range_of_λ_among_the_hybrids_as_percent_of_its_mean": 24}, "atoms_in_HSE06": {"orbital_that_takes_the_carrier": "By Löwdin's projections at x = 0.5 and one k-point, which can make like atoms differ, it has 31% on Sn1 (mostly p) and 11% on H1 (mostly s), and 7% on the half of the atoms that is furthest from the defect.", "bonds_and_near_distances_that_change_most_Å_from_0_to_-1": ["Si1–Sn1 2.820 → 2.701", "Si1–H1 1.567 → 1.637", "Si1–Si10 2.348 → 2.328", "Si1–Si8 2.348 → 2.329", "Si1–Si9 2.348 → 2.329", "Si6–Si13 2.352 → 2.337"], "columns": "atom | place at x = 0, in Å from the defect's middle | move to x = 1, in Å | moments at x = 0 and 1, in μB", "nearest_atoms": ["Sn1 | -1.26 -1.27 -1.27 | 0.07 0.07 0.07 | 0.27 0.00", "H1 | 1.26 1.27 1.27 | 0.04 0.04 0.04 | 0.07 0.00", "Si1 | 0.36 0.36 0.36 | 0.00 0.00 0.00 | 0.09 0.00", "Si2 | 0.00 2.77 2.77 | 0.03 0.00 0.00 | 0.02 0.00", "Si3 | 2.78 2.77 0.00 | 0.00 0.00 0.03 | 0.02 0.00", "Si4 | 2.78 0.00 2.78 | 0.00 0.03 0.00 | 0.02 0.00", "Si5 | 0.15 -2.77 -2.76 | -0.06 0.01 0.01 | 0.04 0.00", "Si6 | -2.76 -2.76 0.15 | 0.01 0.01 -0.06 | 0.04 0.00", "Si7 | -2.76 0.15 -2.76 | 0.01 -0.06 0.01 | 0.04 0.00", "Si8 | -1.42 1.44 1.45 | 0.03 0.00 0.00 | 0.04 0.00", "Si9 | 1.45 1.44 -1.42 | 0.00 0.00 0.03 | 0.04 0.00", "Si10 | 1.45 -1.42 1.45 | 0.00 0.03 0.00 | 0.04 0.00", "Si11 | 1.38 4.10 1.38 | 0.01 0.01 0.01 | 0.01 0.00", "Si12 | 1.38 1.38 4.10 | 0.01 0.01 0.01 | 0.01 0.00", "Si13 | -4.06 -4.06 -1.32 | -0.01 -0.01 0.00 | 0.02 0.00"]}, "curves_in_HSE06": {"columns": "x | Q in u½Å | the cell's energy in eV above its own minimum, of Sn_Si–H_i(0) | of Sn_Si–H_i(-1). Brackets mark a point that the curve leaves out, as one charge's electrons are changing their state there or before it, and a dash one that wasn't obtained.", "points": ["-4.64 | -7.56 | 2.609 | (3.396)", "-3.47 | -5.66 | 1.414 | (2.169)", "-2.33 | -3.79 | 0.614 | (1.228)", "-1.15 | -1.87 | 0.144 | 0.524", "0.00 | 0.00 | 0.000 | 0.117", "0.25 | 0.41 | 0.007 | 0.066", "0.50 | 0.81 | 0.026 | 0.030", "0.75 | 1.22 | 0.059 | 0.007", "1.00 | 1.63 | 0.105 | 0.000", "2.09 | 3.40 | 0.459 | 0.147", "3.18 | 5.17 | 1.087 | 0.620", "4.21 | 6.85 | (1.993) | 1.428", "5.22 | 8.50 | (3.187) | 2.638"]}, "host_crystal": {"primitive_cell_Å": ["0.0000 2.7221 -2.7221", "-2.7221 -2.7221 0.0000", "0.0000 2.7221 2.7221"], "supercell_matrix": [[-3, -6, -3], [-3, 0, 3], [-3, 0, -3]], "nearest_image_Å": 16.3, "means_over_directions_in_HSE06": {"optical_permittivity": 11.22, "static_permittivity": 11.2}, "masses_of_one_band_and_valley_in_HSE06": {"electron": {"density_of_states": 0.32, "harmonic_mean": 0.26}, "hole": {"density_of_states": 0.57, "harmonic_mean": 0.22}}}, "notes_on_the_results": {"notes_with_values_in_HSE06_unless_they_name_another_method": ["Sn_Si–H_i(0) is never the lowest charge (a negative U), by at least 0.11 eV: +1 and -1 are equal at 0.69 eV from the valence band's edge."]}, "run_times": ["HSE06 relaxation and search for lower electronic states in our DFT code, 3 runs (217 atoms): 43 to 53 s each on one H200.", "HSE06 in our DFT code: both charges' relaxations, the points of both curves, and the searches for lower electronic states (217 atoms): 525 s on one H200.", "HSE06 relaxation of the perfect supercell, and band edges in the primitive cell, in our DFT code (216 atoms): 28 s on one H200.", "HSE06 electron–phonon couplings with the band edges in our DFT code (217 atoms): 494 s on one H200.", "DD-r²SCAN in our DFT code: both charges' relaxations, the points of both curves, and the searches for lower electronic states (217 atoms): 773 s on one H200.", "DD-r²SCAN relaxation of the perfect supercell, and band edges in the primitive cell, in our DFT code (216 atoms): 21 s on one H200.", "HISS in our DFT code: both charges' relaxations, the points of both curves, and the searches for lower electronic states (217 atoms): 573 s on one H200.", "HISS relaxation of the perfect supercell, and band edges in the primitive cell, in our DFT code (216 atoms): 29 s on one H200.", "r²SCAN in our DFT code: both charges' relaxations, the points of both curves, and the searches for lower electronic states (217 atoms): 3,105 s on 32 vCPUs (AMD EPYC).", "r²SCAN relaxation of the perfect supercell, and band edges in the primitive cell, in our DFT code (216 atoms): 48 s on 32 vCPUs (AMD EPYC)."]}